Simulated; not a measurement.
{"formula": "SrMgAu2Sn", "space_group": "I-4m2", "property": "Mössbauer parameters", "of": {"nucleus": "197Au"}, "method": {"name": "r²SCAN", "program": "dft", "known_error": "Those of linear gold(I) were 11 to 38% too small, and those of square-planar gold(III) up to 1.9 mm/s off, most of all where the measured one is near zero."}, "notes": ["Spin–orbit coupling is left out, which can move the gradients at and beside Au and Sn. In our tests it moved some heavy elements' by next to nothing, and Bi's in Bi₂Se₃ by over half.", "The line was fitted to shifts from −1.47 to +2.45 mm/s, so one outside that range may be further off."], "values": {"sites": {"Au": {"isomer_shift_mm_per_s": null, "quadrupole_splitting_mm_per_s": 2.4, "Vzz_1e21_V_per_m2": 22.4, "asymmetry": 0.25, "Vzz_axis": "at right angles to c"}}}, "structure": {"cell": {"a": 4.474, "c": 12.065}, "sites": [["Sr", "2a", 0, 0, 0], ["Mg", "2c", 0, 0.5, 0.25], ["Au", "4e", 0, 0, 0.3862], ["Sn", "2d", 0, 0.5, 0.75]], "relaxed_in": "r²SCAN", "starting_structure": "a calculated one from the Alexandria database"}, "ground_state": {"method": "r²SCAN", "program": "dft", "energy_above_hull_meV_per_atom": 74, "magnetic_order": "none"}, "notes_on_the_results": {"notes": ["The parameters are for atoms at rest. Velocities are for the γ ray of 77.3 keV. The splitting has the sign of eQVzz, for the ground level's tabulated quadrupole moment Q of +547 mb (Stone, IAEA, INDC(NDS)-0833, 2021).", "At Au the isomer shift comes out as +4.51 mm/s.", "By Löwdin's projections in the DFT code, Au's d orbitals hold 9.70 electrons, and dxy + dx²−y² − (dxz + dyz)/2 − dz² is −0.02, with z along the axis of Vzz. These counts move charge from anions to cations, so they compare only between sites with like neighbours, and to about 0.03 electron. A positive imbalance makes Vzz more positive, but uneven p orbitals, which aren't counted, often outweigh it.", "The isomer shift is against a source in Pt, from the density at the nucleus by a straight line that is fitted to the measured shifts of 12 sites. It misses those by nearly a fifth of their range, so the shift isn't given as a value."]}, "run_times": {"this_property": ["r²SCAN single point with electric field gradients (5 atoms, 3,888 k-points): 2.1 min on 4 vCPUs (Intel Xeon).", "r²SCAN single point with electric field gradients on a coarser k-mesh as a check (5 atoms, 1,600 k-points): 25 s on 4 vCPUs (Intel Xeon).", "r²SCAN single point (5 atoms, 864 k-points): 23 s on 4 vCPUs (AMD EPYC).", "Together these used 12 vCPU-minutes."]}}